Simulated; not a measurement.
{"formula": "PdCl4", "space_group": "C2/c", "property": "relaxed structure and formation energy", "method": {"name": "r²SCAN+rVV10", "program": "dft", "known_error": "On crystals of molecules or chains in our tests, it missed measured formation enthalpies by 0.07 eV per atom and volumes by 3% on average. Its competing phases and elements may have used any of our builds. Put on one zero, their energies agreed within 0.13 meV per atom in nine of ten, but about one magnetic run in fifty ended in another state."}, "notes": ["The hull is built from a list of measured and predicted phases of these elements, in the same method. Most of those were relaxed by a learned potential and then loosely by DFT, which in a few left the potential's cell as it was.", "In our tests the cohesive energies of 22 transition metals missed by 0.4 eV per atom on average, and a compound carries its elements' errors in proportion.", "A label such as Cl1 counts that element's sites, in the structure's order.", "The formation energy is relative to fcc Pd (ferromagnetic in r²SCAN+rVV10, unlike the real metal; the moments lower that metal by about 10 meV per Pd atom) and Cl₂ molecules."], "caution": "Some of these results are doubtful; see the notes after them.", "values": {"formation_energy_eV_per_atom": -0.554, "energy_above_hull_meV_per_atom": 16, "cohesive_energy_eV_per_atom": 2.49, "band_gap_eV": 0.84, "gap_is_direct": false, "least_direct_gap_eV": 0.92, "density_g_per_cm3": 3.58, "volume_Å3_per_atom": 23.01, "magnetic_order": "none", "dimensions_of_bonding": 1, "is_polar": false, "nearest_neighbours_Å": {"Pd–Cl": 2.27}, "neighbours": {"Pd": "6 Cl (2 at 2.27, 2 at 2.33 and 2 at 2.40 Å) [PdCl₆ octahedron, angles 87 to 93°]", "Cl1": "2 Pd at 2.33 and 2.40 Å (93° apart)", "Cl2": "1 Pd at 2.27 Å"}, "shortest_distances_of_other_pairs_Å": {"Pd–Pd": 3.44}, "lowest_mixture_of_other_formulas": [{"formula": "PdCl3", "space_group": "C2/c", "share_of_atoms": 0.8, "formation_energy_eV_per_atom": -0.661, "structure_is_by_analogy": true}, {"formula": "Cl2", "space_group": "Cmce", "share_of_atoms": 0.2, "formation_energy_eV_per_atom": -0.207, "structure_is_from": "the Materials Project"}], "energy_above_that_mixture_meV_per_atom": 16}, "structure": {"cell": {"a": 6.852, "b": 13.649, "c": 5.978, "beta": 124.58}, "sites": [["Pd", "4e", 0, 0.0628, 0.25], ["Cl", "8f", 0.2325, 0.0625, 0.724], ["Cl", "8f", 0.2382, 0.1784, 0.2483]], "relaxed_in": "r²SCAN+rVV10", "before_relaxation": {"source": "a calculated one from the Open Quantum Materials Database", "space_group": "C2/c", "cell": {"a": 6.412, "b": 13.88, "c": 6.092, "beta": 98.04}, "sites": [["Pd", "4e", 0, 0.0627, 0.25], ["Cl", "8f", 0.21, 0.0617, 0.5985], ["Cl", "8f", 0.2164, 0.1806, 0.1369]]}}, "notes_on_the_results": {"notes": ["DFT reaches this structure both by itself and after a learned potential has taken the relaxation's first steps. No distortion of lower symmetry was looked for, except any that an order of spins or orbitals brings, so the crystal may be unstable against one.", "The crystal's relaxation moved far from the starting structure.", "Through its 6 Cl, Pd shares edges with 2 Pd.", "The strongest bonds, judged by their lengths, form chains, and the shortest contact between those is Cl–Cl at 3.50 Å.", "Another structure of this formula, one built by analogy with a form of PtI₄, in space group Pbca, lies 15 meV per atom below the crystal. That structure has a formation energy of −0.568 eV per atom and 22.8 Å³ per atom, and is listed with 40 atoms in its primitive cell. On its own mesh of k-points, that structure's gap is 1.2 eV in r²SCAN+rVV10.", "No moments survive from a start with parallel spins.", "The band gap is indirect, from the zone-boundary point k = (0, 1, 0) to a point near k = (0.23, 1, 0.14). The least direct gap lies at a point near k = (0.25, 1, 0.1). Here k is in the reciprocal axes of the conventional cell.", "In our tests on compounds of Rh, Ir, Pd, Pt or Au with oxygen or a halogen, so narrow a gap in r²SCAN+rVV10 was typically 45 to 65% narrower than HSE06's, which may itself be too wide."]}, "run_times": {"relaxation_and_ground_state": ["The learned potential PET-MAD, first guess at the structure, which DFT may not use (10 atoms): 7 s on 4 vCPUs (AMD EPYC).", "r²SCAN+rVV10 single point, 2 runs (10 atoms, 36 k-points, spin-polarised): 19 to 21 s each on 4 vCPUs (Intel Xeon).", "r²SCAN+rVV10 single point, 2 runs (10 atoms, 192 k-points): 9 s each on 16 vCPUs (Intel Xeon).", "r²SCAN+rVV10 relaxation, 4 runs (10 atoms): from 5 s (40 k-points, 6 steps) to 9 s (80 k-points, 13 steps) on 16 vCPUs, summing to 26 s.", "r²SCAN+rVV10 relaxation (10 atoms, 24 k-points, 11 steps): 26 s on 4 vCPUs (Intel Xeon).", "r²SCAN+rVV10 single point with band energies (10 atoms, 120 k-points, bands at 156 k-points): 6 s on 16 vCPUs (AMD EPYC).", "r²SCAN+rVV10 single point with band energies, 2 runs (10 atoms, 120 k-points): 12 s (bands at 15 k-points) and 13 s (bands at 17 k-points) on 4 vCPUs.", "Together these used 20 vCPU-minutes."]}}